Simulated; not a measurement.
{"formula": "CrNi2Pd6", "space_group": "Fmmm", "property": "Bader charges", "method": {"name": "r²SCAN, with Bader's analysis of the density", "program": "our DFT code", "known_error": "In our tests on over 100 crystals, our DFT code's and VASP's mean charges of an element differed by 0.01 e in the median, and by about 0.3 e at most, in perchlorates, where our DFT code's match a calculation with all the electrons."}, "notes": ["Sites are numbered by element in the order of the structure's list, and are given only where an element's atoms differ by 0.05 e or more.", "A Bader charge is not an oxidation state: in a salt it's usually smaller, and in an alloy it also counts how the atoms share the space.", "Our own script averages the atoms' charges, and gives any maximum of the density on a bond between two like atoms of a non-metal or metalloid to those atoms.", "Electrons between the atoms, as in an electride, count as an atom's unless the density has a maximum there.", "The remaining notes are on the crystal's structure and ground state.", "r²SCAN puts the magnetic metals Cr, Fe and Co too low in energy beside many of their compounds, so one that has been made can seem unstable, most of all where that element is among its competing phases.", "r²SCAN can give a metal moments that are too large, or that the real one lacks, and can choose the wrong order."], "values": {"mean_charges_e": {"Cr": 1.05, "Ni": 0.25, "Pd": -0.26}, "charges_of_unlike_sites_e": {"Pd1": -0.3, "Pd2": -0.24}, "mean_basin_volumes_Å3": {"Cr": 9.9, "Ni": 10.9, "Pd": 15.6}}, "structure": {"cell": {"a": 3.896, "b": 11.026, "c": 11.662}, "sites": [["Cr", "4a", 0, 0, 0], ["Ni", "8i", 0, 0, 0.3304], ["Pd", "8h", 0, 0.3421, 0], ["Pd", "16m", 0, 0.157, 0.1672]], "relaxed_in": "r²SCAN", "starting_structure": "a calculated one from the Alexandria database"}, "ground_state": {"method": "r²SCAN", "program": "our DFT code", "energy_above_hull_meV_per_atom": 22, "magnetic_order": "ferrimagnetic"}, "run_times": {"this_property": ["Our DFT code, r²SCAN single point with Bader charges (9 atoms, 648 k-points, spin-polarised): 43 s on 16 vCPUs (AMD EPYC)."]}}